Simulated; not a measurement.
{"formula": "MgSiN2", "space_group": "I-42d", "property": "lattice thermal conductivity", "of": {"temperature_K": 300}, "method": {"name": "the phonons' Boltzmann equation with three-phonon, four-phonon and isotope scattering, and wave-like tunnelling between branches, on forces from r²SCAN", "program": "The DFT code, phono3py 4.13 and FourPhonon 1.3, with our own scripts for the force constants", "known_error": "In our test of r²SCAN near 300 K on 44 crystals that are bonded in three dimensions, it lay typically 13% above single crystals' measured values and 50% above polycrystals', and one in ten was off by a factor of 2."}, "notes": ["The crystal is taken as perfectly ordered, and any mixing of its elements on one kind of site, as in a solid solution, would usually lower the conductivity, and greatly if their masses differ widely.", "The conductivity is a mean over directions, for the perfect lattice as it is at 0 K, whether or not that survives to this temperature.", "The force constants were fitted to the forces in 140 randomly displaced supercells, with Born charges found by perturbation theory with r²SCAN.", "The strongest bonds set the cubic forces' share, which says little of a loosely held atom.", "The carriers' medians are weighted by the heat that each mode carries, and that of the free path needn't be the product of the other two. These medians follow whichever modes still carry the heat, so more scattering can raise them.", "Branches are counted from the lowest at each wavevector.", "The phonons' mesh has 1,210 wavevectors, and a listed mode's share of the heat is that of all its equivalent wavevectors together. The modes nearest Γ also stand for the longer waves that the mesh misses, so their shares, and those of the lowest frequencies, depend on the mesh.", "Tunnelling between branches is in the conductivity, and is left out of the shares of the heat and of the medians.", "The grains' walls are taken to scatter every phonon. The values by axis within one grain have the bulk crystal's tunnelling.", "Wavevectors q are in the reciprocal axes of the conventional cell.", "The remaining notes are on the crystal's structure and ground state.", "The gap in r²SCAN is typically 20 to 30% too narrow, by our tests."], "structure": {"cell": {"a": 4.592, "c": 8.012}, "sites": [["Mg", "4a", 0, 0, 0], ["Si", "4b", 0, 0, 0.5], ["N", "8d", 0.3126, 0.25, 0.125]], "relaxed_in": "r²SCAN", "starting_structure": "a calculated one from the Materials Project"}, "values": {"conductivity_W_per_m_K": 63, "conductivity_by_axis_W_per_m_K": {"a": 66, "b": 66, "c": 58}, "isotopically_pure_conductivity_W_per_m_K": 68, "conductivity_in_100_nm_grains_W_per_m_K": 29, "conductivity_by_axis_within_one_100_nm_grain_W_per_m_K": {"a": 30, "b": 30, "c": 26}, "frequency_below_which_heat_is_carried_in_100_nm_grains_cm-1": {"50%": 189, "90%": 384}, "percent_of_heat_by_the_lowest_three_branches_in_100_nm_grains": 66, "lattice_thermal_diffusivity_mm2_per_s": 27, "isochoric_heat_capacity_MJ_per_m3_K": 2.38, "heat_carriers": {"median_free_path_nm": 120, "median_speed_km_per_s": 5.9, "median_lifetime_ps": 18, "percent_of_heat_capacity_that_carries_half_the_heat": 1.7}, "frequency_below_which_heat_is_carried_cm-1": {"50%": 139, "90%": 328}, "percent_of_heat_by_frequency_cm-1": {"0 to 50": 9, "50 to 100": 24, "100 to 150": 23, "150 to 200": 18, "200 to 250": 8, "250 to 300": 5, "300 to 350": 4, "350 to 400": 4, "over 400": 4}, "percent_of_heat_by_branch": {"1": 32, "2": 28, "3": 22, "4": 2, "5": 4, "6": 2, "7 to 24": 10}, "modes_that_carry_the_most_heat": [{"branch": 1, "at": "q = (1/11, 0, 0)", "equivalent_wavevectors": 4, "frequency_cm-1": 35, "speed_km_per_s": 5.4, "lifetime_ps": 390, "percent_of_heat": 4.9}, {"branch": 2, "at": "q = (1/11, 0, 0)", "equivalent_wavevectors": 4, "frequency_cm-1": 49, "speed_km_per_s": 7.4, "lifetime_ps": 150, "percent_of_heat": 3.3}, {"branch": 3, "at": "q = (1/11, 0, 0)", "equivalent_wavevectors": 4, "frequency_cm-1": 67, "speed_km_per_s": 10, "lifetime_ps": 77, "percent_of_heat": 3.3}, {"branch": 3, "at": "q = (1/11, 0, 1/5)", "equivalent_wavevectors": 8, "frequency_cm-1": 116, "speed_km_per_s": 11, "lifetime_ps": 31, "percent_of_heat": 3.0}, {"branch": 1, "at": "q = (2/11, 1/11, 1/5)", "equivalent_wavevectors": 16, "frequency_cm-1": 85, "speed_km_per_s": 7.2, "lifetime_ps": 34, "percent_of_heat": 2.1}, {"branch": 2, "at": "q = (1/11, 0, 1/5)", "equivalent_wavevectors": 8, "frequency_cm-1": 78, "speed_km_per_s": 7.1, "lifetime_ps": 44, "percent_of_heat": 1.9}, {"branch": 3, "at": "q = (1/11, 1/11, 0)", "equivalent_wavevectors": 4, "frequency_cm-1": 92, "speed_km_per_s": 9.7, "lifetime_ps": 46, "percent_of_heat": 1.6}, {"branch": 2, "at": "q = (1/11, 1/11, 1/5)", "equivalent_wavevectors": 8, "frequency_cm-1": 82, "speed_km_per_s": 6.5, "lifetime_ps": 52, "percent_of_heat": 1.6}], "heat_capacity_weighted_anharmonic_linewidth_percent_of_frequency": 0.36, "cubic_forces_at_classical_thermal_displacements_percent_of_harmonic": 12, "four_phonon_percent_of_heat_carrying_phonons_scattering": 2, "tunnelling_percent_of_conductivity": 1}, "measured": ["Measured on MgSiN2 (Pna21): thermal conductivity 23 W/(m K) (ceramic, 300 K).", "Measured on MgSiN2 (Pna21): thermal conductivity 23 W/(m K) (polycrystal, 300 K).", "Measured on MgSiN2 (Pna21): thermal conductivity 21.9 W/(m K) (ceramic)."], "ground_state": {"method": "r²SCAN", "program": "dft", "energy_above_hull_meV_per_atom": 33, "magnetic_order": "none"}, "notes_on_the_results": {"notes": ["The conductivity would be 2% higher without four-phonon scattering, and 1% lower in the relaxation-time approximation.", "Our own correction for the longest sound waves, which phono3py's mesh samples poorly, gives 12% of the conductivity.", "By the fitted force constants, the lowest optical mode at Γ is 301 cm⁻¹, moving the atoms mostly along c, with 68% of its kinetic energy on Mg, 21% on Si and 11% on N; and the lowest mode of the waves that double the cell, at q = (1/2, 1/2, 0), is 177 cm⁻¹, with 63% of its kinetic energy on Mg, 24% on N and 13% on Si.", "A separate calculation of its harmonic spectrum, by frozen waves, found no imaginary mode at its own wavevectors.", "The remaining notes are on the crystal's structure and ground state.", "The crystal lies 33 meV per atom above another structure of this formula, one from the Materials Project in space group Pna2_1."]}, "run_times": {"this_property": ["Drawing of randomly displaced supercells: 1 s on 4 vCPUs (AMD EPYC).", "r²SCAN single point, 144 runs: from 5 s (24 atoms, 12 k-points) to 17 s (40 atoms, 16 k-points) on 4 vCPUs (AMD EPYC), summing to 24 min.", "r²SCAN DFPT permittivity and Born charges with their ground state (8 atoms, 5×5×5 k-mesh, further k-points of its own for the field's response): 11 s on 4 vCPUs (AMD EPYC).", "phono3py and FourPhonon, phonon Boltzmann transport with three-phonon scattering and randomly sampled four-phonon processes, after a fit of force constants to given forces (8 atoms, 1,210 three-phonon q-points): 2.7 min on 16 vCPUs (Intel Xeon).", "Together these used 2.3 vCPU-hours."]}}